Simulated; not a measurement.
{"formula": "CaAlF5", "space_group": "C2/c", "property": "point defect", "of": {"defect": "Ti on Al's site"}, "method": {"name": "HSE06 supercell at one k-point, with the atoms held where r²SCAN left them after a search in PBEsol, and corrected for its size", "program": "VASP 6.6.1, with our DFT code for the band gap and the permittivities, and pydefect 0.10.1 for the correction", "known_error": "Twenty donors' levels were 0.13 eV from measured ones on average, but the eight deeper than 0.1 eV were 0.3 off and the worst 1.2."}, "notes": ["Charges from +1 to −1 were calculated, in a supercell of 70 atoms whose images lie 9.7 Å apart. There, at one mean-value k-point, away from Γ, VASP relaxed 13 defect structures with PBEsol, and then, with r²SCAN, the best at each charge that the defect held. A relaxation stops, often at its first step in the second functional, once it is predicted to gain under 4 meV more in the first or 8 meV in the second, and that gain is counted. One that runs out of steps may have up to 50 meV left. The size correction (after Kumagai and Oba) uses a static permittivity of 4.4 to 6.6 by axis.", "Where Ti has a partly filled d or f shell, its levels are less sure, since its structures and spins come from semilocal functionals, and a hybrid too can misplace such a shell.", "Each charge's spin was chosen at a k-point that splits degenerate levels, and in PBEsol unless another came close there, so a higher one may be the true one. Only the nearest neighbours are listed, so longer bonds may be left out.", "The remaining notes are on the crystal's structure and ground state.", "The gap of a halide in r²SCAN is typically 25 to 35% too narrow, by our tests."], "caution": "Some of these results are doubtful; see the notes after them.", "structure": {"cell": {"a": 8.722, "b": 6.311, "c": 7.324, "beta": 114.95}, "sites": [["Ca", "4e", 0, 0.4553, 0.25], ["Al", "4a", 0, 0, 0], ["F", "4e", 0, 0.0598, 0.25], ["F", "8f", 0.0123, 0.2836, 0.9725], ["F", "8f", 0.2219, 0.0188, 0.6139]], "relaxed_in": "r²SCAN", "starting_structure": "a measured one from the Crystallography Open Database"}, "values": {"host_band_gap_eV": 9.63, "stable_charges": [1, 0, -1], "transition_levels": [{"charges": "+1/0", "above_valence_band_eV": 4.46, "below_conduction_band_eV": 5.17}, {"charges": "0/-1", "above_valence_band_eV": 8.23, "below_conduction_band_eV": 1.4}]}, "ground_state": {"method": "r²SCAN", "program": "our DFT code", "energy_above_hull_meV_per_atom": 5, "magnetic_order": "none"}, "notes_on_the_results": {"notes": ["VASP then ran HSE06 on three of the defect's structures and on the perfect cell, with the atoms held. Those are the states that were stable in r²SCAN or might become so, with any other spin that lay lowest in PBEsol but that neither of the two could hold, and the hybrid hasn't tested any other charge. The valence-band top is the perfect cell's highest level, moved by r²SCAN's step from its k-point to the true top, and the gap of 9.6 eV is HSE06's by our DFT code.", "As the Fermi level rises through the gap, the defect's charge goes from +1 to 0, then −1. (+1/0) lies 4.46 eV above the valence-band top and 5.17 eV below the conduction-band bottom. (0/−1) lies 8.23 eV above the valence-band top and 1.40 eV below the conduction-band bottom.", "Counting from the valence-band top, the study from r²SCAN's energies, in the same gap, has (+1/0) at 4.92 eV; (0/−1) at 8.28 eV.", "At a charge of +1, it has 6 F at 1.84 to 1.91 Å, where Al had 6 F at 1.76 to 1.87 Å. At a charge of 0, with one unpaired electron and 95% of the atoms' spin on one Ti, it has 6 F at 1.89 to 2.02 Å, where Al had 6 F at 1.76 to 1.87 Å. At a charge of −1, with two unpaired electrons and 98% of the atoms' spin on one Ti, it has 6 F at 2.01 to 2.13 Å, where Al had 6 F at 1.76 to 1.87 Å.", "HSE06 often makes so wide a gap too narrow, by a few tenths of an eV or, in the widest, by over 2 eV, so levels may lie further from one edge or both than is given, and one just inside the true gap may be missed."]}, "run_times": {"this_property": ["Our DFT code, r²SCAN single point (14 atoms, 60 k-points): 7 s on 4 vCPUs (AMD EPYC).", "Our DFT code, HSE06 single point with band energies (14 atoms, 32 k-points, bands at 2 k-points): 44 s on 16 vCPUs (AMD EPYC).", "Our DFT code, r²SCAN single point with band energies (14 atoms, 100 k-points, bands at 4 k-points): 11 s on 4 vCPUs (AMD EPYC).", "Our DFT code, r²SCAN DFPT Γ-point phonons, permittivity and Born charges with their ground state (14 atoms, 60 k-points, further k-points of its own for the field's response): 19 s on 16 vCPUs (AMD EPYC).", "pydefect, finite-size charge corrections, 14 runs: 2 to 3 s each on 4 vCPUs, summing to 34 s.", "Its runs, timed or not, include those on the perfect crystal, and the semilocal search for the defect's structures."]}}